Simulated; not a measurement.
{"formula": "La2RuCu3Sn4", "space_group": "P-4m2", "property": "Bader charges", "method": {"name": "r²SCAN, with Bader's analysis of the density", "program": "our DFT code", "known_error": "In our tests on over 100 crystals, our DFT code's and VASP's mean charges of an element differed by 0.01 e in the median, and by about 0.3 e at most, in perchlorates, where our DFT code's match a calculation with all the electrons."}, "notes": ["Sites are numbered by element in the order of the structure's list, and are given only where an element's atoms differ by 0.05 e or more.", "A Bader charge is not an oxidation state: in a salt it's usually smaller, and in an alloy it also counts how the atoms share the space.", "Our own script averages the atoms' charges, and gives any maximum of the density on a bond between two like atoms of a non-metal or metalloid to those atoms.", "Electrons between the atoms, as in an electride, count as an atom's unless the density has a maximum there.", "The values leave out spin–orbit coupling.", "The remaining notes are on the crystal's structure and ground state.", "The magnetic orders were compared without spin–orbit coupling, which is strong on Ru, and can change which is lowest."], "caution": "The crystal's structure or ground state is in some doubt; see the notes after the results.", "values": {"mean_charges_e": {"La": 1.53, "Ru": -0.8, "Cu": -0.42, "Sn": -0.24}, "charges_of_unlike_sites_e": {"Cu1": -0.29, "Cu2": -0.49}, "mean_basin_volumes_Å3": {"La": 23.3, "Ru": 22.3, "Cu": 17.0, "Sn": 24.2}}, "structure": {"cell": {"a": 4.508, "c": 10.668}, "sites": [["La", "2g", 0, 0.5, 0.2423], ["Ru", "1a", 0, 0, 0], ["Cu", "1b", 0.5, 0.5, 0], ["Cu", "2g", 0, 0.5, 0.6316], ["Sn", "1c", 0.5, 0.5, 0.5], ["Sn", "1d", 0, 0, 0.5], ["Sn", "2g", 0, 0.5, 0.8714]], "relaxed_in": "r²SCAN", "starting_structure": "a calculated one from the Alexandria database"}, "ground_state": {"method": "r²SCAN", "program": "our DFT code", "energy_above_hull_meV_per_atom": 53, "magnetic_order": "antiferromagnetic"}, "notes_on_the_results": {"notes": ["The remaining notes are on the crystal's structure and ground state.", "Only some starts reach its moments, and DFT often gives such a metal moments that the real one lacks, so this one's may not be real."]}, "run_times": {"this_property": ["Our DFT code, r²SCAN single point with Bader charges (20 atoms, 243 k-points, spin-polarised): 1.7 min on 16 vCPUs (AMD EPYC)."]}}